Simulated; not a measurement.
{"formula": "CaGe", "space_group": "Cmcm", "property": "orbital make-up of the electronic states", "method": {"name": "r²SCAN, with Löwdin's projections of the states", "program": "our DFT code", "known_error": "In our tests on 61 crystals, our DFT code and VASP agreed within 0.05 eV on a centre and 1 point on a share nine times in ten, but another choice of orbitals often changes a share by 10 to 60% of itself, and typically moves a centre by 0.1 eV, or by 0.3 for an early metal's d and 0.7 for a metal's p."}, "notes": ["Our DFT code projects the states on free atoms' orbitals, made orthogonal by Löwdin's method, and our own script averages over energy, so counts and shares are approximate.", "A shell's centre is the mean energy of the middle 80% of its filled states, over all its element's atoms, and its marks are the means around their 10% and 90% points. Its count includes its share of the bonds, so a formally empty shell has one too.", "Energies are from the Fermi level, and states are counted down to −17 eV. A shell may have gaps between its marks, so its centre is a mean and needn't be a level. Weight in a distant band can pull a mark far out, and the centre too.", "Densities of states are of both spins, and are converged to about 5%, except beside narrow peaks and in dips. Those at the Fermi level are averaged over about 0.1 eV, so beside a steep edge they take in its tail.", "The rest of the states lies in shells that aren't named, such as most elements' outer s, or in no orbital, as between the atoms. Most metals' empty p shells aren't projected on, so their neighbours' counts and shares take in part of that weight.", "The empty d shell of Ca is projected on for the shares, and not for the counts.", "The d shell of Ca is wide enough to take in part of the neighbours' states, so its weight at the Fermi level can be too high."], "structure": {"cell": {"a": 4.559, "b": 10.781, "c": 4.006}, "sites": [["Ca", "4c", 0, 0.1362, 0.25], ["Ge", "4c", 0, 0.4243, 0.25]], "relaxed_in": "r²SCAN", "starting_structure": "a calculated one from the Materials Project"}, "values": {"filled_shells": {"Ge 4s": {"electrons_per_atom": 1.6, "centre_eV": -8.73, "lower_mark_eV": -10.9, "upper_mark_eV": -5.2}, "Ge 4p": {"electrons_per_atom": 3.6, "centre_eV": -2.66, "lower_mark_eV": -6.0, "upper_mark_eV": -1.1}}, "states_at_the_fermi_level_per_eV_per_atom": 0.34, "mean_states_per_eV_per_atom_in_ranges_from_the_fermi_level": {"−1.5 to 0 eV": 0.26, "−0.3 to 0 eV": 0.25, "0 to 0.3 eV": 0.51, "0 to 1.5 eV": 0.54}, "shares_at_the_fermi_level_percent": {"Ca 3d": 53, "Ge 4p": 33, "Ge 4s": 4, "the rest": 10}, "states_at_the_fermi_level_per_eV_per_atom_of_its_element": {"Ca 3d": 0.36, "Ge 4s": 0.03, "Ge 4p": 0.22}}, "ground_state": {"method": "r²SCAN", "program": "our DFT code", "energy_above_hull_meV_per_atom": 0, "magnetic_order": "none"}, "notes_on_the_results": {"notes": ["Within 1.5 eV of the Fermi level the density of states, per eV and atom and averaged over about 0.1 eV, is highest (0.58) at +0.40 eV. Within 1.5 eV of the Fermi level it is lowest (0.15) at −0.50 eV."]}, "run_times": {"this_property": ["Our DFT code, r²SCAN single point with density of states, 2 runs (4 atoms, 9×9×9 k-mesh, 16×16×16 k-mesh for the density of states): 6 to 11 s each on 16 vCPUs.", "Of these, the runs added for the analysis of the shells used 96 vCPU-seconds.", "Of these, the runs added for the analysis of the Fermi level used 2.9 vCPU-minutes."]}}